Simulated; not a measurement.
{"formula": "Hf5Mn4Ni", "space_group": "P4/mmm", "property": "orbital make-up of the electronic states", "method": {"name": "r²SCAN, with Löwdin's projections of the states", "program": "our DFT code", "known_error": "In our tests on 61 crystals, our DFT code and VASP agreed within 0.05 eV on a centre and 1 point on a share nine times in ten, but another choice of orbitals often changes a share by 10 to 60% of itself, and typically moves a centre by 0.1 eV, or by 0.3 for an early metal's d and 0.7 for a metal's p."}, "notes": ["Our DFT code projects the states on free atoms' orbitals, made orthogonal by Löwdin's method, and our own script averages over energy, so counts and shares are approximate.", "A shell's centre is the mean energy of the middle 80% of its filled states, over all its element's atoms, and its marks are the means around their 10% and 90% points. Its count includes its share of the bonds, so a formally empty shell has one too.", "Energies are from the Fermi level, and states are counted down to −12 eV, or −17 for Hf 5d. A shell may have gaps between its marks, so its centre is a mean and needn't be a level. Weight in a distant band can pull a mark far out, and the centre too.", "Densities of states are of both spins, and are converged to about 5%, except beside narrow peaks and in dips. Those at the Fermi level are averaged over about 0.1 eV, so beside a steep edge they take in its tail.", "The rest of the states lies in shells that aren't named, such as most elements' outer s, or in no orbital, as between the atoms. Most metals' empty p shells aren't projected on, so their neighbours' counts and shares take in part of that weight.", "These states are calculated without spin–orbit coupling, which would split Hf 5d.", "The remaining notes are on the crystal's structure and ground state.", "r²SCAN can give a metal moments that are too large, or that the real one lacks, and can choose the wrong order.", "r²SCAN's large moments on Mn made several metals' volumes over 5% too large in our tests."], "caution": "The crystal's structure or ground state is in some doubt; see the notes after the results.", "structure": {"cell": {"a": 3.169, "c": 16.518}, "sites": [["Hf", "1a", 0, 0, 0], ["Hf", "2g", 0, 0, 0.2191], ["Hf", "2g", 0, 0, 0.4033], ["Mn", "2h", 0.5, 0.5, 0.1115], ["Mn", "2h", 0.5, 0.5, 0.313], ["Ni", "1d", 0.5, 0.5, 0.5]], "relaxed_in": "r²SCAN", "starting_structure": "a calculated one from the Alexandria database"}, "values": {"filled_shells": {"Hf 5d": {"electrons_per_atom": 3.2, "centre_eV": -2.17, "lower_mark_eV": -4.0, "upper_mark_eV": -0.5}, "Mn 3d": {"electrons_per_atom": 5.8, "centre_eV": -1.9, "lower_mark_eV": -3.5, "upper_mark_eV": -0.5}, "Ni 3d": {"electrons_per_atom": 8.8, "centre_eV": -2.43, "lower_mark_eV": -3.5, "upper_mark_eV": -1.3}}, "states_at_the_fermi_level_per_eV_per_atom": 0.64, "mean_states_per_eV_per_atom_in_ranges_from_the_fermi_level": {"−1.5 to 0 eV": 1.27, "−0.3 to 0 eV": 0.77, "0 to 0.3 eV": 0.72, "0 to 1.5 eV": 0.75}, "shares_at_the_fermi_level_percent": {"Mn 3d": 39, "Hf 5d": 38, "Ni 3d": 4, "the rest": 19}, "states_at_the_fermi_level_per_eV_per_atom_of_its_element": {"Hf 5d": 0.49, "Mn 3d": 0.63, "Ni 3d": 0.23}}, "ground_state": {"method": "r²SCAN", "program": "our DFT code", "energy_above_hull_meV_per_atom": 110, "magnetic_order": "antiferromagnetic", "kind_of_order_is_decided_in_this_method": false}, "notes_on_the_results": {"notes": ["Within 1.5 eV of the Fermi level the density of states, per eV and atom and averaged over about 0.1 eV, is highest (1.83) at −1.25 eV. It stays above half of that from −1.83 to −0.28 eV, which reaches beyond those 1.5 eV. Within 1.5 eV of the Fermi level it is lowest (0.60) at +0.05 eV.", "The remaining notes are on the crystal's structure and ground state.", "The magnetic order is undecided, since the lowest states are too close to rank with confidence."]}, "run_times": {"this_property": ["Our DFT code, r²SCAN single point with density of states (20 atoms, 363 k-points, 1,323-point k-mesh for the density of states, spin-polarised): 2.7 min on 16 vCPUs (AMD EPYC)."]}}